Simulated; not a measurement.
{"step": "CHNH* → CNH* + H*", "face": "C54-TiSi₂(111)", "about": "Part of a network of reactions for the thermal atomic layer deposition of TiSi2 on itself. The slab was cut from the crystal at rev-vdW-DF2's lattice (a = 4.805, b = 8.267, c = 8.541 Å), and is 6.9 Å thick, with its lowest 42% of atoms held and Si outermost. In rev-vdW-DF2 it had the lowest surface energy of 26 endings of 9 low-index faces that aren't polar, each in its smallest cell, at chemical potentials midway between those of the film's equilibria with its two neighbouring solids. In rev-vdW-DF2's tests of this slab with Cl, CO and an adatom, a finer k-mesh than the energies' moved an energy of adsorption by up to 0.01 eV (1.1%), a wider cell (where the site was the same) by 0.006 eV (0.5%), and more held layers by 0.04 eV (3.5%), where the percentages are of those energies' mean size. The film is taken to be this form of the crystal, though it may grow in another, or be amorphous.", "method": "Plane-wave PAW DFT in our DFT code. rev-vdW-DF2 made the structures and vibrations, from starts that learned potentials proposed, and r²SCAN+rVV10, optB88-vdW and RPBE are single points on those structures. optB88-vdW is close kin to rev-vdW-DF2, so their agreement shows little, and RPBE has no dispersion, so it binds large fragments too weakly. A star marks what is adsorbed. Each fragment is alone in its cell on a clean face, where a film that grows is crowded and rough. Energies are electronic, with no zero-point energy unless they say so. The slab is Ti24Si48, with its lowest 30 atoms held, in a cell of 1.36 nm² by 22.5 Å, with a dipole correction. Its k-mesh is 2×2 shifted for structures and 3×3 for energies, which are extrapolated from a Gaussian smearing of 0.2 eV. Each energy had a search for lower electronic states. rev-vdW-DF2's also tested for a magnet, and the other methods have spin only where it found one. Wavenumbers are with the slab held still, so by the reduced mass the stretch of a bond to one of its atoms is too low, by up to about half where that atom is much the lighter. Reactants and products are each at their lowest found, and apart, from runs that aren't among those timed here. Atoms count as bonded within 1.22 times the sum of their covalent radii plus 0.1 Å, and hollows of different stacking aren't told apart.", "search": "The learned potential PET-MAD began 18 scans and 40 guesses with the bonds half made, and refined the lowest, which it also tried at 24 other places. Another learned potential climbed from 32 copies of the lowest tops. DFT tried 2 of the lowest paths, and a lower one may exist. Moves between sites and conformers are taken to be faster than the step. One calculator jumped between all these structures, which is the likely cause of any warning on its trajectory's energy.", "known_errors": ["Against 15 barriers of small molecules on Ru, Rh, Ir and NiAl, derived from measurements (three are those of functionals that match molecular beams, one of them RPBE), the mean absolute error was 0.41 eV (46% of the mean size) in rev-vdW-DF2, 0.50 (55%) in r²SCAN+rVV10, 0.35 (39%) in optB88-vdW and 0.16 (18%) in RPBE. On average rev-vdW-DF2 put the 7 from the gas 0.56 eV (77%) too low, the 5 splittings on the surface 0.29 eV (31%) too low and the 3 recombinations 0.28 eV (22%) too high. In rev-vdW-DF2, 29 differences between them of over 0.2 eV (0.87 on average) were 58% off, and 86% had the right sign. So rev-vdW-DF2 missed our pass mark (0.2 eV and 25%, with differences under 50% off and 85% right in sign). RPBE met it. Trends between faces are barely tested. No measured case had a halogen, a precursor or a large ligand, or was on Mo or a silicide.", "A random 162 steps were searched again on PET-MAD alone, about three times as hard and from another seed. In rev-vdW-DF2 its top was over 0.1 eV lower (about 14% of a typical barrier) in 24, and that much higher in 11. Only 10 of the lower ones were converged saddles that lead to the products, and those were at most 0.5 eV lower.", "As a test of the program alone, VASP made r²SCAN+rVV10 single points on the same structures for 1099 steps of smaller fragments without spin. Its barriers differed from our DFT code's by a mean 0.004 eV (0.6% of their mean size), and by at most 0.03."], "outcome": "The top is a saddle that was converged on DFT's forces, with a negative curvature along its mode. DFT relaxations from its two sides gave the structures before and after it. Those could stop at 0.05 eV/Å, so either may be a shelf and no true minimum.", "top_above_the_reactants_eV": {"rev-vdW-DF2": 1.39, "r²SCAN+rVV10": 1.61, "optB88-vdW": 1.46, "RPBE": 1.63, "range": "0.24 eV, 16% of their mean size (0.22 eV without RPBE)"}, "reaction_energy_eV": {"rev-vdW-DF2": 0.82, "r²SCAN+rVV10": 0.94, "optB88-vdW": 0.84, "RPBE": 1.05, "range": "0.23 eV, 25% of their mean size (0.12 eV without RPBE)", "signs": "agree"}, "rates": {"about": "By transition-state theory, at kT/h over the highest in free energy of the top and the two sides, with no tunnelling, diffusion or count of equivalent paths. Where two fragments meet, a constant is per site, and is to be multiplied by both coverages. The adsorbate's atoms vibrate harmonically on a rigid slab, with imaginary modes and those under 50 cm⁻¹ raised to that, which understates the entropy of what is loosely bound.", "°C": [200, 300, 400], "forward": {"rev-vdW-DF2_zero_point_change_to_the_top_eV": -0.19, "rev-vdW-DF2_prefactor_over_the_top_at_300_°C_per_s": "1.1e+13", "log10_rate_constant_per_s": {"rev-vdW-DF2": [0.2, 2.5, 4.1], "r²SCAN+rVV10": [-2.2, 0.5, 2.4], "optB88-vdW": [-0.6, 1.8, 3.6], "RPBE": [-2.3, 0.4, 2.3], "range": [2.5, 2.1, 1.8], "range_without_RPBE": [2.4, 2.0, 1.7]}}, "backward": {"rev-vdW-DF2_zero_point_change_to_the_top_eV": -0.06, "rev-vdW-DF2_prefactor_over_the_top_at_300_°C_per_s": "1.2e+13", "log10_rate_constant_per_s": {"rev-vdW-DF2": [7.7, 8.7, 9.4], "r²SCAN+rVV10": [6.5, 7.7, 8.6], "optB88-vdW": [7.0, 8.1, 8.9], "RPBE": [7.6, 8.6, 9.3], "range": [1.2, 1.0, 0.8], "range_without_RPBE": [1.2, 1.0, 0.8]}}}, "in_rev-vdW-DF2": {"apart": {"CHNH*": "C to 1 Si and 1 Ti; N to 1 Si and 1 Ti", "CNH*": "C to 2 Si and 2 Ti; N to 1 Si and 1 Ti", "H*": "H to 1 Si and 1 Ti"}, "along_the_path": {"before": {"eV_against_the_top_on_the_structures_mesh": -0.75, "parting_C1–H2_Å": 1.12, "bonded": "C to 1 Si and 2 Ti; N to 1 Si and 1 Ti"}, "top": {"eV_against_the_top_on_the_structures_mesh": 0.0, "parting_C1–H2_Å": 1.74, "bonded": "C to 1 Si and 2 Ti; H to 1 Ti; N to 1 Si and 1 Ti"}, "after": {"eV_against_the_top_on_the_structures_mesh": -0.29, "parting_C1–H2_Å": 2.53, "bonded": "C to 2 Si and 2 Ti; H to 1 Si and 2 Ti; N to 1 Si and 1 Ti"}}, "at_the_top": {"bonds_to_the_slab_Å": {"C1–Si(s)": [1.82], "C1–Ti(s)": [2.17, 2.31], "H2–Ti(s)": [1.87], "N3–Si(s)": [1.8], "N3–Ti(s)": [2.27]}, "own_bonds_Å": {"C1–N3": 1.38, "N3–H4": 1.02}, "bader_charge_e": -2.12, "bader_charges_e": {"C1": -0.79, "H2": -0.23, "N3": -1.5, "H4": 0.4}, "work_function_eV": {"clean": 4.68, "with_it": 4.43}, "d_band_centre_of_the_bonded_atoms_when_clean_eV": 1.08, "largest_move_of_a_slab_atom_Å": 0.39, "wavenumbers_cm-1": "960i 265 353 419 482 552 593 630 1172 1232 1285 3353", "structure_Å": "C1 0.00 0.00 0.25; H2 1.70 -0.22 -0.03; N3 -0.52 -1.19 0.72; H4 -0.85 -1.31 1.68; Ti(s) 0.95 0.22 -1.69; Ti(s) -1.92 -0.49 -0.92; Si(s) -0.56 1.73 0.29; Si(s) -0.08 -2.27 -0.64"}}, "notes_on_the_results": {"doubts": ["CNH* moves an atom of the slab by 0.96 Å, so it doesn't simply lie on the face as that was cut."]}, "run_times": ["a search for a fragment's poses with the learned potential PET-MAD (76 atoms): 153 s on 16 vCPUs (AMD EPYC).", "a search for a step's saddles with the learned potential PET-MAD (76 atoms): 697 s on 16 vCPUs (AMD EPYC).", "rev-vdW-DF2 search for a saddle and its ends in our DFT code, with the learned potential PET-MAD choosing the steps (76 atoms): 543 s on 16 vCPUs (AMD EPYC).", "rev-vdW-DF2 relaxation of a slab in our DFT code (72 atoms): 25 s on 16 vCPUs (AMD EPYC).", "rev-vdW-DF2 single point on a slab in our DFT code, with a search for lower electronic states, 3 runs (72 to 76 atoms): 15 to 283 s each on 16 vCPUs (AMD EPYC).", "r²SCAN+rVV10 single point on a slab in our DFT code, with a search for lower electronic states, 2 runs (72 to 76 atoms): 68 to 173 s each on 16 vCPUs (AMD EPYC).", "optB88-vdW single point on a slab in our DFT code, with a search for lower electronic states, 2 runs (72 to 76 atoms): 23 to 29 s each on 16 vCPUs (AMD EPYC).", "RPBE single point on a slab in our DFT code, with a search for lower electronic states, 2 runs (72 to 76 atoms): 31 to 45 s each on 16 vCPUs (AMD EPYC).", "searches for saddles and their ends with a learned potential, and not DFT (76 atoms): 25 s on one shared H100.", "rev-vdW-DF2 force constants of an adsorbate by finite differences in our DFT code (76 atoms): 413 s on 16 vCPUs (AMD EPYC)."]}